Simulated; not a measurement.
{"material": "amorphous SiO₂/largely crystalline HfO₂ with an oxide layer of 50% Lu and 50% V", "family": "dipole layers between amorphous silica and largely crystalline hafnia", "design": {"dopant": "V", "codopant": "Lu", "share": 50}, "added_cations_1e14_per_cm2": {"Lu": 3.63, "V": 3.63}, "method": "Learned potentials made this structure. NEP89 quenched the two films, and PET-MAD relaxed them, and then, with every mass set to 25 u, melted the middle of the stack at 5000 K, held it at 3200 K for 4.5 ps, cooled it to 1400 K in 9 ps and then to 100 K, and relaxed it. r²SCAN at 500 eV (PAW, Γ point, dipole correction) then relaxed it for up to 12 steps, towards 0.12 eV/Å. Atoms tagged 0 stayed where the potentials put them, and those tagged 2 moved as one body. The undoped stacks' and crystalline oxides' values were calculated beforehand in the DFT code, with the same PAW files. A threshold shift is the vacuum step of a blank, which is the same stack with a layer of HfO₂, less this stack's.", "check_against_measurements": "This method missed its check: for six elements, differences between mean shifts were 0.32 V off, where 0.25 was allowed and predicting no change gives 0.44. That supports a large change's direction, and not its size. The other quantities are unchecked. No measured shift was compared for Lu. No measured shift was compared for V.", "limits": "There is no silicon channel, gate metal or fixed charge, and the layer was put at the interface by hand. The potentials have no explicit long-range electrostatics. PET-MAD's energies favour large dipoles more than r²SCAN's do, so it probably exaggerates differences between layers. The slab's free faces can set its gap. The melt's height is fixed by an assumed volume for each oxide, which the added thickness mostly repeats.", "note": "This is one small glass. Its step scatters from glass to glass by 0.6 to 1.2 V, depending on the layer, so only the mean of many is a prediction. A state's shares are as the DFT code divides it among the atoms, and another division would give other shares.", "zero_of_the_shifts": "The blank only adds HfO₂ to HfO₂, which should shift nothing, yet its vacuum step lies 0.26 ± 0.05 V from that of the stack with no layer, for an unknown cause. So the zero of these shifts is unsure by about that much, and those from the blank were mostly more negative than the measured ones. This layer's mean shift is negative from the blank and positive from the stack with no layer, so the calculation doesn't show which way it moves a threshold.", "threshold_shift_of_all_cells_V": {"mean": -0.132, "standard_error": 0.076, "cells": 128, "mean_from_the_stack_with_no_layer": 0.132}, "r2SCAN": {"vacuum_step_hafnia_less_silica_eV": -1.611, "slab_gap_eV": 1.393, "highest_filled_state_shares": {"O": 0.91, "Si": 0.03, "Hf": 0.0, "Lu": 0.05, "V": 0.01}, "lowest_empty_state_shares": {"O": 0.25, "Si": 0.0, "Hf": 0.03, "Lu": 0.0, "V": 0.72}, "threshold_shift_V": -0.028, "largest_force_left_eV_per_angstrom": 0.266, "dopants": {"Lu": {"effective_coordination_number": 5.19, "oxygen_bond_angstrom": 2.207, "share_of_its_oxygens_on_Si": 0.5, "share_of_its_oxygens_on_Hf": 0.45}, "V": {"effective_coordination_number": 3.62, "oxygen_bond_angstrom": 1.722, "share_of_its_oxygens_on_Si": 0.44, "share_of_its_oxygens_on_Hf": 0.38}}, "Si_O_Si_bridges": 38, "oxygens_on_one_Si": 21, "O_O_bonds": 0}, "HSE06_on_that_structure": {"vacuum_step_hafnia_less_silica_eV": -1.794, "slab_gap_eV": 2.615}, "structure_from_the_learned_potentials": {"cell_angstrom": [10.5, 10.5, 29.0], "elements": "O O Si O Si O Si O O O O Si O Si O O Si O O O O O O Si O O O O Si O O O Si Si Si O O Si O O Si O Si O O Si Si O O Si O Si Si O Si Si O O O O O O O O O O O Si O O Si Si O O Hf Hf O O O Hf Hf O O O O Hf Hf O Hf O Hf Hf O O O O O O O Hf Hf O O O O O O O O O Hf Hf O O O Hf Hf O O Hf O Hf O O O O Hf O Hf Hf O Hf Hf O O O O O Hf O Hf O O O O O O O Lu V O O O Lu V V Lu O Lu O O O O V O O O O", "tags": "000011001110110101010000001100001000010110110011101011110100011001001010111221221112122122212111212211112111122112121222212221112221122212121221111111111111111111111111", "positions_angstrom": [[2.664, 7.051, 7.267], [5.564, 3.476, 7.739], [6.219, 0.589, 6.769], [2.446, 10.055, 8.679], [4.796, 7.702, 15.765], [7.525, 8.28, 13.52], [6.163, 3.412, 6.238], [1.375, 8.033, 5.235], [3.134, 1.205, 14.901], [6.784, 6.815, 9.869], [9.405, 6.868, 9.545], [8.824, 4.387, 7.056], [5.328, 8.175, 11.593], [8.181, 3.93, 12.728], [7.292, 1.156, 7.881], [1.818, 4.061, 12.156], [5.41, 6.345, 5.745], [4.254, 7.417, 9.4], [6.736, 7.254, 5.436], [0.17, 6.662, 11.829], [0.376, 8.959, 7.486], [8.032, 5.595, 7.736], [9.531, 3.603, 8.297], [0.558, 3.048, 8.319], [3.46, 4.846, 8.317], [6.916, 9.828, 6.034], [7.679, 5.155, 13.731], [4.8, 5.009, 12.279], [0.179, 8.973, 5.888], [4.008, 6.889, 5.051], [3.392, 2.081, 8.339], [5.607, 4.732, 5.421], [0.528, 3.336, 11.542], [7.649, 8.38, 6.226], [3.836, 6.4, 8.194], [9.908, 4.815, 5.916], [5.872, 1.86, 5.772], [8.847, 8.969, 13.04], [5.21, 6.528, 7.343], [0.894, 8.539, 10.071], [0.418, 4.949, 15.904], [7.77, 8.082, 7.837], [5.655, 8.052, 10.062], [9.556, 4.107, 11.836], [9.162, 8.438, 5.589], [3.307, 0.58, 7.716], [7.983, 6.799, 8.785], [0.833, 6.459, 16.308], [0.225, 1.898, 12.316], [0.934, 4.253, 5.81], [2.183, 7.166, 13.416], [4.21, 3.451, 8.603], [5.305, 3.573, 11.683], [8.48, 2.598, 13.688], [0.773, 9.646, 8.875], [9.717, 1.486, 13.509], [0.987, 2.714, 5.189], [4.699, 3.372, 10.183], [1.383, 4.032, 7.34], [1.86, 5.415, 5.177], [4.829, 0.07, 7.465], [0.851, 3.027, 9.926], [6.943, 3.655, 11.701], [2.594, 0.757, 6.262], [7.766, 3.491, 6.257], [1.359, 3.756, 16.501], [0.278, 0.039, 5.381], [2.464, 6.873, 5.647], [10.338, 1.543, 15.013], [0.528, 1.597, 7.57], [10.15, 7.717, 10.686], [1.073, 1.298, 6.04], [5.412, 9.211, 15.828], [7.422, 1.497, 18.273], [8.942, 5.332, 19.718], [2.414, 8.736, 23.529], [0.944, 8.739, 22.135], [9.635, 10.489, 20.192], [8.915, 8.747, 21.928], [2.416, 1.734, 23.528], [8.994, 8.549, 19.799], [9.961, 2.055, 17.929], [8.089, 0.053, 16.166], [1.269, 10.487, 23.949], [2.468, 3.615, 19.783], [2.415, 5.232, 23.526], [10.332, 3.485, 22.413], [10.187, 3.348, 20.274], [7.669, 5.237, 23.513], [3.713, 6.984, 23.898], [5.078, 6.986, 22.423], [3.586, 1.819, 19.662], [3.712, 10.485, 23.904], [4.901, 3.358, 20.247], [10.241, 8.286, 18.259], [4.845, 2.396, 12.768], [8.915, 1.736, 21.931], [7.823, 5.805, 18.018], [0.947, 5.234, 22.13], [5.076, 10.486, 22.425], [3.669, 5.252, 19.82], [0.691, 5.207, 14.248], [7.704, 8.883, 18.121], [4.92, 1.683, 18.176], [3.661, 8.74, 21.942], [2.376, 6.281, 18.831], [10.115, 6.945, 20.383], [3.397, 7.733, 16.565], [7.568, 7.058, 20.125], [6.191, 8.737, 22.129], [5.079, 3.485, 22.422], [0.911, 3.423, 18.507], [4.069, 3.7, 14.95], [6.193, 1.734, 22.136], [10.339, 5.048, 18.37], [10.334, 6.986, 22.411], [1.688, 7.702, 17.571], [8.966, 6.989, 23.881], [6.522, 10.484, 23.947], [7.668, 8.737, 23.514], [8.919, 5.238, 21.928], [6.289, 7.055, 18.589], [1.268, 3.486, 23.949], [8.964, 10.489, 23.891], [3.665, 1.733, 21.942], [8.712, 7.249, 15.839], [9.293, 8.928, 16.579], [4.731, 7.147, 20.248], [7.67, 1.735, 23.518], [10.33, 10.489, 22.416], [3.713, 3.482, 23.898], [6.246, 0.011, 17.048], [8.891, 1.82, 19.692], [6.193, 5.237, 22.128], [6.524, 3.49, 23.944], [1.271, 6.983, 23.944], [2.109, 1.555, 18.313], [8.963, 3.488, 23.884], [7.69, 5.583, 15.954], [3.665, 5.232, 21.942], [6.19, 3.311, 18.45], [0.947, 1.737, 22.133], [6.524, 6.988, 23.942], [7.692, 3.597, 19.749], [6.944, 3.721, 16.628], [2.588, 9.0, 19.194], [9.383, 4.405, 15.917], [6.505, 9.422, 9.569], [6.129, 6.829, 12.883], [4.066, 8.894, 19.868], [5.198, 8.942, 18.527], [10.176, 8.307, 13.858], [7.78, 1.09, 10.51], [3.088, 5.057, 13.524], [7.89, 0.115, 9.294], [4.503, 2.129, 14.547], [1.498, 1.0, 16.28], [4.517, 0.028, 20.352], [8.533, 2.249, 16.233], [9.026, 0.055, 13.264], [0.809, 9.51, 16.411], [5.986, 6.799, 16.511], [4.658, 6.902, 14.358], [0.605, 6.85, 13.497], [9.757, 10.346, 9.21], [9.105, 8.682, 11.448], [5.233, 5.22, 18.556], [5.78, 1.464, 15.552]]}, "structure_after_r2SCAN": {"cell_angstrom": [10.5, 10.5, 29.0], "elements": "O O Si O Si O Si O O O O Si O Si O O Si O O O O O O Si O O O O Si O O O Si Si Si O O Si O O Si O Si O O Si Si O O Si O Si Si O Si Si O O O O O O O O O O O Si O O Si Si O O Hf Hf O O O Hf Hf O O O O Hf Hf O Hf O Hf Hf O O O O O O O Hf Hf O O O O O O O O O Hf Hf O O O Hf Hf O O Hf O Hf O O O O Hf O Hf Hf O Hf Hf O O O O O Hf O Hf O O O O O O O Lu V O O O Lu V V Lu O Lu O O O O V O O O O", "tags": "000011001110110101010000001100001000010110110011101011110100011001001010111221221112122122212111212211112111122112121222212221112221122212121221111111111111111111111111", "positions_angstrom": [[2.664, 7.051, 7.267], [5.564, 3.476, 7.739], [6.219, 0.589, 6.769], [2.446, 10.055, 8.679], [4.911, 7.764, 15.397], [7.542, 8.307, 13.404], [6.163, 3.412, 6.238], [1.375, 8.033, 5.235], [3.405, 1.203, 14.671], [6.791, 6.885, 9.899], [9.417, 6.812, 9.565], [8.824, 4.387, 7.056], [5.304, 8.324, 11.507], [8.305, 3.983, 12.465], [7.292, 1.156, 7.881], [1.948, 4.072, 12.102], [5.41, 6.345, 5.745], [4.258, 7.457, 9.362], [6.736, 7.254, 5.436], [0.142, 6.755, 11.941], [0.376, 8.959, 7.486], [8.032, 5.595, 7.736], [9.531, 3.603, 8.297], [0.558, 3.048, 8.319], [3.46, 4.846, 8.317], [6.916, 9.828, 6.034], [7.78, 5.213, 13.426], [4.912, 5.0, 12.155], [0.179, 8.973, 5.888], [4.008, 6.889, 5.051], [3.392, 2.081, 8.339], [5.607, 4.732, 5.421], [0.669, 3.377, 11.45], [7.649, 8.38, 6.226], [3.836, 6.4, 8.194], [9.908, 4.815, 5.916], [5.872, 1.86, 5.772], [8.855, 9.027, 12.921], [5.21, 6.528, 7.343], [0.905, 8.502, 10.047], [0.329, 5.093, 15.936], [7.77, 8.082, 7.837], [5.641, 8.153, 9.984], [9.706, 4.163, 11.651], [9.162, 8.438, 5.589], [3.307, 0.58, 7.716], [7.996, 6.801, 8.792], [0.832, 6.718, 15.874], [0.322, 1.904, 12.117], [0.934, 4.253, 5.81], [2.227, 7.187, 13.423], [4.21, 3.451, 8.603], [5.452, 3.59, 11.553], [8.554, 2.648, 13.428], [0.787, 9.633, 8.875], [9.768, 1.506, 13.259], [0.987, 2.714, 5.189], [4.728, 3.338, 10.141], [1.383, 4.032, 7.34], [1.86, 5.415, 5.177], [4.829, 0.07, 7.465], [0.988, 3.066, 9.864], [7.08, 3.734, 11.42], [2.594, 0.757, 6.262], [7.766, 3.491, 6.257], [1.45, 3.9, 16.228], [0.278, 0.039, 5.381], [2.464, 6.873, 5.647], [10.411, 1.553, 14.745], [0.528, 1.597, 7.57], [10.173, 7.686, 10.695], [1.073, 1.298, 6.04], [5.507, 9.273, 15.419], [7.378, 1.508, 17.955], [9.018, 5.425, 19.277], [2.429, 8.866, 23.11], [0.958, 8.869, 21.717], [9.655, 10.602, 19.793], [8.929, 8.877, 21.509], [2.431, 1.864, 23.11], [9.063, 8.661, 19.352], [9.928, 2.156, 17.582], [8.316, 0.01, 15.844], [1.283, 10.617, 23.531], [2.494, 3.731, 19.393], [2.43, 5.362, 23.108], [10.346, 3.615, 21.994], [10.198, 3.557, 19.834], [7.683, 5.367, 23.094], [3.728, 7.115, 23.48], [5.093, 7.116, 22.004], [3.618, 1.959, 19.284], [3.726, 10.615, 23.485], [4.924, 3.505, 19.886], [10.346, 8.444, 17.844], [5.133, 2.372, 12.626], [8.93, 1.866, 21.512], [7.817, 5.778, 17.688], [0.961, 5.365, 21.711], [5.09, 10.616, 22.007], [3.671, 5.378, 19.417], [0.679, 5.232, 14.141], [7.737, 8.886, 17.726], [4.85, 1.963, 17.78], [3.675, 8.87, 21.524], [2.378, 6.426, 18.467], [10.171, 7.037, 19.936], [3.524, 7.775, 16.215], [7.647, 7.138, 19.743], [6.205, 8.867, 21.711], [5.094, 3.615, 22.004], [0.955, 3.418, 18.142], [4.312, 3.71, 14.764], [6.207, 1.864, 21.718], [10.426, 5.161, 17.739], [10.348, 7.116, 21.993], [1.824, 7.884, 17.202], [8.98, 7.119, 23.462], [6.537, 10.614, 23.529], [7.682, 8.868, 23.096], [8.933, 5.368, 21.509], [6.359, 7.127, 18.23], [1.283, 3.616, 23.531], [8.978, 10.619, 23.472], [3.679, 1.863, 21.524], [8.807, 7.154, 15.635], [9.54, 8.896, 16.044], [4.766, 7.273, 19.841], [7.684, 1.865, 23.1], [10.345, 10.619, 21.997], [3.727, 3.612, 23.48], [6.49, -0.094, 16.694], [8.865, 1.924, 19.291], [6.207, 5.367, 21.71], [6.538, 3.62, 23.525], [1.285, 7.114, 23.525], [2.09, 1.634, 17.974], [8.978, 3.618, 23.465], [7.687, 5.585, 15.566], [3.679, 5.362, 21.524], [6.194, 3.46, 18.078], [0.961, 1.867, 21.715], [6.539, 7.118, 23.524], [7.722, 3.689, 19.373], [6.938, 3.776, 16.258], [2.673, 9.167, 18.78], [9.364, 4.403, 15.616], [6.519, 9.482, 9.485], [6.254, 6.851, 12.547], [4.151, 9.027, 19.465], [5.268, 9.038, 18.127], [10.142, 8.501, 13.881], [7.809, 1.122, 10.482], [3.212, 5.124, 13.443], [7.932, 0.142, 9.273], [4.771, 2.145, 14.365], [1.655, 1.075, 15.892], [4.604, 0.161, 19.927], [8.507, 2.284, 15.854], [8.99, 0.132, 13.011], [1.079, 9.58, 16.046], [6.084, 6.887, 16.172], [4.769, 6.885, 14.045], [0.655, 6.885, 13.63], [9.789, 10.37, 9.204], [9.096, 8.697, 11.343], [5.214, 5.331, 18.15], [6.121, 1.481, 15.284]]}, "run_times": ["melt and quench of 2 cells with the learned potential PET-MAD, 64 runs (168 atoms): 2,407 to 5,410 s each on 4 vCPUs (AMD EPYC, Intel Xeon).", "r²SCAN relaxation, 128 runs (168 atoms): 108 to 1,601 s each on 16 vCPUs (AMD EPYC, Intel Xeon).", "HSE06 single point, 4 runs (168 atoms): 664 to 1,218 s each on 16 vCPUs (AMD EPYC, Intel Xeon)."]}